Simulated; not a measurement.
{"formula": "BaMgIrIn2", "space_group": "P4/mmm", "property": "Mössbauer parameters", "of": {"nucleus": "193Ir"}, "method": {"name": "r²SCAN", "program": "dft", "known_error": "These runs use the DFT code's usual PAW data, as the ground state did."}, "notes": ["The hyperfine field rests on the calculated magnetic order, leaves out its orbital and dipolar parts, which can be as large, and isn't given as a value. It has hardly been tested at this nucleus, and may be several times off.", "Spin–orbit coupling is left out, which can move the gradients at and beside Ir and In. In our tests it moved some heavy elements' by next to nothing, and Bi's in Bi₂Se₃ by over half.", "The gradients are those of the magnetic state, whose order, uneven filling of the orbitals or slight distortion can give a site a gradient or an asymmetry that the structure's symmetry forbids."], "caution": "The crystal's structure or ground state is in some doubt; see the notes after the results.", "values": {"sites": {"Ir": {"isomer_shift_mm_per_s": -0.09, "quadrupole_splitting_mm_per_s": 0.84, "Vzz_1e21_V_per_m2": 5.43, "asymmetry": 0, "Vzz_axis": "along c (towards a neighbouring Mg)", "contact_hyperfine_field_T": null}}}, "structure": {"cell": {"a": 5.188, "c": 5.111}, "sites": [["Ba", "1a", 0, 0, 0], ["Mg", "1c", 0.5, 0.5, 0], ["Ir", "1d", 0.5, 0.5, 0.5], ["In", "2e", 0, 0.5, 0.5]], "relaxed_in": "r²SCAN", "starting_structure": "a calculated one from the Alexandria database"}, "ground_state": {"method": "r²SCAN", "program": "dft", "energy_above_hull_meV_per_atom": 93, "magnetic_order": "ferromagnetic"}, "notes_on_the_results": {"notes": ["The parameters are for atoms at rest. Velocities are for the γ ray of 73 keV. The splitting has the sign of eQVzz, for the ground level's tabulated quadrupole moment Q of +751 mb (Stone, IAEA, INDC(NDS)-0833, 2021).", "At Ir, a coarser mesh of k-points changes the quadrupole splitting by 0.07 mm/s.", "At Ir the calculation gives a contact hyperfine field of −1.0 T, counted as positive along the crystal's net spin moment.", "By Löwdin's projections in the DFT code, Ir's d orbitals hold 8.34 electrons, and dxy + dx²−y² − (dxz + dyz)/2 − dz² is −0.27, with z along the axis of Vzz. These counts move charge from anions to cations, so they compare only between sites with like neighbours, and to about 0.03 electron. A positive imbalance makes Vzz more positive, but uneven p orbitals, which aren't counted, often outweigh it.", "The isomer shift is against Ir metal, from the density at the nucleus by a straight line that is fitted to the measured shifts of 7 sites. So few sites make the known error itself unsure, and five of them are complex ions, which we calculated in salts of our own choice.", "The remaining notes are on the crystal's structure and ground state.", "DFT often gives a metal weak moments that the real one lacks, so this one's may not be real."]}, "run_times": {"this_property": ["r²SCAN single point with electric field gradients (5 atoms, 2,662 k-points, spin-polarised): 3.2 min on 4 vCPUs (Intel Xeon).", "r²SCAN single point with electric field gradients on a coarser k-mesh as a check (5 atoms, 1,296 k-points, spin-polarised): 94 s on 4 vCPUs (Intel Xeon).", "r²SCAN single point (5 atoms, 640 k-points, spin-polarised): 67 s on 4 vCPUs (Intel Xeon).", "Together these used 23 vCPU-minutes."]}}